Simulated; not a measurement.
{"formula": "CaLaNi2Al4", "space_group": "Amm2", "property": "electric field gradients and quadrupole couplings", "method": {"name": "r²SCAN", "program": "our DFT code", "known_error": "In our tests on 74 crystals, 83 quadrupole couplings of various elements lay typically 10% from the measured ones, and within 25% four times in five, though small ones can be far off."}, "notes": ["The gradients are for atoms at rest. Vzz is the tensor's principal value of largest size. A coupling is the size of eQVzz/h, for the isotope's tabulated quadrupole moment Q (Stone, IAEA, INDC(NDS)-0833, 2021). A site's number counts its element's sites in the structure's order."], "caution": "Some of these results are doubtful; see the notes after them.", "structure": {"cell": {"a": 7.041, "b": 4.063, "c": 10.819}, "sites": [["Ca", "2a", 0, 0, 0], ["La", "2b", 0.5, 0, 0.0985], ["Ni", "2a", 0, 0, 0.2682], ["Ni", "2b", 0.5, 0, 0.8276], ["Al", "4c", 0.1883, 0, 0.7264], ["Al", "4c", 0.3067, 0, 0.3749]], "relaxed_in": "r²SCAN", "starting_structure": "a calculated one from the Open Quantum Materials Database"}, "values": {"sites": {"Ca": {"Vzz_1e21_V_per_m2": -3.08, "asymmetry": 0.76, "isotope": "43Ca", "quadrupole_coupling_size_MHz": 3.04, "highest_NQR_line_MHz": 0.611}, "La": {"Vzz_1e21_V_per_m2": 12.9, "asymmetry": 0.88, "isotope": "139La", "quadrupole_coupling_size_MHz": 64.0, "highest_NQR_line_MHz": 12.6}, "Ni1": {"Vzz_1e21_V_per_m2": -2.03, "asymmetry": 0.22, "isotope": "61Ni", "quadrupole_coupling_size_MHz": 7.94, "highest_NQR_line_MHz": 4.0}, "Ni2": {"Vzz_1e21_V_per_m2": -1.87, "asymmetry": 0.59, "isotope": "61Ni", "quadrupole_coupling_size_MHz": 7.32, "highest_NQR_line_MHz": 3.87}, "Al1": {"Vzz_1e21_V_per_m2": 2.83, "asymmetry": 0.11, "Vzz_axis": "along c", "isotope": "27Al", "quadrupole_coupling_size_MHz": 10.0, "highest_NQR_line_MHz": 3.0}, "Al2": {"Vzz_1e21_V_per_m2": 1.96, "asymmetry": 0.03, "Vzz_axis": "at 73° to its shortest bond (to Ni)", "isotope": "27Al", "quadrupole_coupling_size_MHz": 6.97, "highest_NQR_line_MHz": 2.09}}}, "ground_state": {"method": "r²SCAN", "program": "our DFT code", "energy_above_hull_meV_per_atom": 19, "magnetic_order": "none"}, "notes_on_the_results": {"notes": ["By Löwdin's projections, Al1's p orbital along the axis of Vzz holds 0.76 electrons, and the two across it 0.82 each on average; Al2's p orbital along the axis of Vzz holds 0.78 electrons, and the two across it 0.81 each on average. These counts move charge from anions to cations, so they compare only between sites with like neighbours, and to about 0.03 electron. In our tests an imbalance of under 0.2 electron followed the gradient poorly.", "The gradient at Ni1 and Ni2 is less sure than the known error says. In our repeats of gradients over 0.3 × 10²¹ V/m² that passed our other checks, our DFT code's and VASP's sizes differed by over a quarter at 17 of 48 sites of Ni and 12 of 44 of Ir, against 4% of all others.", "At Ca, La, Ni1 and Ni2, a coarser mesh of k-points may change the gradient by up to a quarter, or by 0.04 × 10²¹ V/m² where it is small.", "Where the asymmetry is near 1, Vzz's sign and axis say little."]}, "run_times": {"this_property": ["Our DFT code, r²SCAN single point with electric field gradients, 2 runs (8 atoms): 16 s (1,344 k-points) and 24 s (2,700 k-points) on 16 vCPUs (AMD EPYC).", "Our DFT code, r²SCAN single point (8 atoms, 576 k-points): 38 s on 4 vCPUs (AMD EPYC).", "Together these used 13 vCPU-minutes."]}}